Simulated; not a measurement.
{"formula": "Mn2CoSn", "space_group": "Imm2", "property": "dilute substitutional solute", "of": {"solute": "Hf"}, "method": {"name": "r²SCAN supercell, relaxed in a fixed cell and corrected for its strain", "program": "dft", "known_error": "In pure non-magnetic metals, plain r²SCAN missed 22 measured heats of solution by 0.13 eV on average and up to 0.5, 32 changes of volume by 0.6 Å³ and up to 3.8, with transition metals' the worst, and 18 bindings with a vacancy by 0.07 eV and up to 0.2, and all three heats at saturation were 0.3 to 0.7 eV too high; no compound was checked; no magnet was checked in this functional."}, "notes": ["One atom of Hf took the place of one of Co or Mn or Sn in an antiferromagnetic supercell of 64 atoms that repeats every 10.8 Å, and the atoms were relaxed in the fixed cell. Each of four unlike sites was calculated.", "An element's sites are numbered in the order in which the structure lists them.", "The values leave out spin–orbit coupling.", "The remaining notes are on the crystal's structure and ground state.", "r²SCAN puts the magnetic metals Cr, Fe and Co too low in energy beside many of their compounds, so one that has been made can seem unstable, most of all where that element is among its competing phases. r²SCAN puts grey tin, the reference for Sn, about 0.1 eV per atom too far below white tin, the metal (against the real difference in Mehl et al., arXiv:2010.07168). So a metal's formation energy can be about 0.1 eV too high for each Sn atom, as our fit to measured intermetallics also finds, with a wide scatter. That changes its energy above the hull only where elemental Sn is a competing phase.", "r²SCAN can give a metal moments that are too large, or that the real one lacks, and can choose the wrong order.", "r²SCAN's large moments on Mn made several metals' volumes over 5% too large in our tests."], "caution": "The crystal's structure or ground state is in some doubt; see the notes after the results.", "values": {"replaces": "Co", "heat_of_solution_from_its_element_eV": -0.45, "chemical_potential_of_the_replaced_atom_for_that_heat_from_its_element_eV": -0.48, "heat_of_solution_at_saturation_eV": 0.34, "change_of_volume_Å3_per_solute_atom": 13.0, "solute_moment_μB": 0.4}, "structure": {"cell": {"a": 3.53, "b": 4.175, "c": 8.188}, "sites": [["Mn", "2a", 0, 0, 0], ["Mn", "2b", 0, 0.5, 0.2531], ["Co", "2a", 0, 0, 0.515], ["Sn", "2b", 0, 0.5, 0.7606]], "relaxed_in": "r²SCAN", "starting_structure": "a calculated one from the Materials Project"}, "ground_state": {"method": "r²SCAN", "program": "dft", "energy_above_hull_meV_per_atom": 142, "magnetic_order": "antiferromagnetic"}, "notes_on_the_results": {"notes": ["Its heat of solution on Co is −0.45 eV, counted from hcp Hf (space group P6_3/mmc), so dissolving it gives off heat. By these energies the host lies above a mixture of other phases, and so can't grow in equilibrium. The conditions that those would set stand in for its growth, and of them the one that favours the solute most is taken, with a chemical potential, counted from the element at 0 K, of −0.48 eV for Co, in equilibrium with elemental Sn, solid Mn₂Co from our own calculations and solid Mn₃Sn₂ from the Materials Project. The heat would be −0.24 eV on Mn1, −0.23 eV on Sn and −0.12 eV on Mn2, in the growth that favours each. So those differences needn't be site preferences. The Hf prefers the site of Co to that of Sn by 0.22 eV where the host is grown poorest in Co or Sn, and the site of Mn1 to that of Sn by 0.01 eV where it is poorest in Mn. At saturation the heat on Co is 0.34 eV, with chemical potentials, counted from the elements at 0 K, of −0.79 eV for Hf and −0.48 eV for Co, in equilibrium with elemental Sn, solid Mn₂Co from our own calculations, solid HfSn₂ from the Materials Project and solid Mn₃Sn₂ from the Materials Project. That heat depends on how stable solid Mn₂Co really is, for which only a predicted structure was used. The higher the heat at saturation, the less dissolves. The host lies 142 meV per atom above its competing phases of other formulas, and is taken as level with them for the chemical potentials, which is a convention: setting them by the host and some of those phases could move a heat by many times that much.", "With the Hf on Co, relaxing moves the nearest atoms: 8 Mn by 0.07 Å outwards on average; 4 Sn by 0.07 Å outwards on average. The Hf stays on the site, and as nearest neighbours has 8 Mn at 2.73 to 3.02 Å and 4 Sn at 2.84 to 2.94 Å. By the cell's stress and the host's bulk modulus, each atom of Hf would swell the crystal by 13.0 Å³, or 86% of a mean atom's volume. For the fixed cell's strain, 0.04 eV has been taken off its energy there. For a large misfit, larger cells changed the heats by up to 0.2 eV in our three tests, and may change them by more. The Hf has a moment of 0.39 μB. A real solute's may fluctuate or be screened, which this calculation can't show, and its size and heat depend on it. The cell has a net moment of 3.03 μB, along the solute's.", "On Mn1 the Hf would change the volume by +8.4 Å³, has next to no moment, and has 4 Co at 2.77 Å, 4 Mn at 2.79 to 2.92 Å and 4 Sn at 2.84 to 2.96 Å. On Sn it would change the volume by +0.1 Å³, has a moment of 0.36 μB, and has 8 Mn at 2.72 to 2.86 Å and 4 Co at 2.72 to 3.04 Å. On Mn2 it would change the volume by +9.0 Å³, has next to no moment, and has 4 Co at 2.64 to 3.29 Å, 4 Mn at 2.80 to 2.88 Å and 4 Sn at 2.84 Å.", "No site between the atoms was calculated. Each cell was relaxed again after the Hf had been pushed 0.3 Å off its place, so that no symmetry could hold it. That gained no more than 0.02 eV. A lower form may still have been missed. Zero-point motion and the entropy of vibrations are left out.", "The remaining notes are on the crystal's structure and ground state.", "The crystal's relaxation began in space group F-43m with 4 atoms in the primitive cell, and didn't keep that symmetry.", "Against the structure on which the magnetic orders were first compared, the lowest one's relaxation strains the crystal by up to 26.4% and shifts atoms by up to 0.05 Å."]}, "run_times": {"this_property": ["Choice of a supercell: 2 s on 16 vCPUs (AMD EPYC).", "r²SCAN single point (8 atoms, 1,152 k-points, spin-polarised): 22 s on 16 vCPUs (AMD EPYC).", "r²SCAN single point, 6 runs (spin-polarised): from 15 s (8 atoms, 1,152 k-points) to 5.3 min (64 atoms, 144 k-points) on 16 vCPUs (AMD EPYC), summing to 20 min.", "r²SCAN relaxation in a fixed cell, 12 runs (64 atoms, 16 k-points, spin-polarised): from 75 s (4 steps) to 3.8 min (5 steps) on 16 vCPUs (AMD EPYC), summing to 25 min.", "Together these used 12 vCPU-hours.", "Its runs, timed or not, include those on the perfect crystal, but not any shared ones behind its elements' energies and its competing phases."]}}